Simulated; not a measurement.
{"formula": "FrCoFeF6", "space_group": "Imma", "property": "magnetic ground state among collinear orders", "method": {"name": "r²SCAN+U (U = 2.3 eV on Co and 2.5 eV on Fe)", "program": "dft", "known_error": "On oxides and halides with a U in our tests, it told rightly whether a magnet has a net moment or is an antiferromagnet in 158 of 184, missed measured ordered moments by 0.3 μB on average, and gave an order to 10 of 11 that really have none."}, "notes": ["The moments are spins alone, and a site's is that within a sphere whose radius is about 0.4 of its atom's shortest bond.", "A label such as F1 counts that element's sites, in the structure's order.", "The values with spin–orbit coupling rest on a further run, with no atom moved and the spins started along c. All the others leave it out.", "Nearly all the compounds of Fr from which the hull is built are copies of like elements' compounds, so a missing competing phase is likelier than usual.", "In our tests on five chlorides and bromides, the gap in r²SCAN with a U was up to 1.5 eV too narrow. We have tested no fluoride, whose gap may be several eV too narrow."], "caution": "Some of these results are doubtful; see the notes after them.", "values": {"magnetic_order": "ferrimagnetic", "kind_of_order_is_decided_in_this_method": true, "net_moment_μB_per_formula_unit": 2.0, "magnetisation_T": 0.16, "site_moments_μB": {"Co": -2.61, "Fe": 4.07, "F1": -0.06, "F2": 0.13, "F3": 0.07}, "with_spin_orbit": {"sizes_of_spin_moments_μB": {"Co": 2.61, "Fe": 4.07}, "net_spin_moment_μB_per_formula_unit": 2.0}, "without_it_on_the_same_k_points": {"sizes_of_spin_moments_μB": {"Co": 2.61, "Fe": 4.07}, "net_spin_moment_μB_per_formula_unit": 2.0}, "list_of_orders": [{"order": "the ground state's order (spins opposed in none of the Co–Co pairs at 3.69 Å, none of the Fe–Fe pairs at 3.72 Å, all of the Co–Fe pairs at 3.72 Å and none of the Fe–Fe pairs at 6.45 Å)", "energy_meV_per_magnetic_atom": -37}, {"order": "spins opposed in all of the Co–Co pairs at 3.69 Å, all of the Fe–Fe pairs at 3.72 Å, half of the Co–Fe pairs at 3.72 Å and all of the Fe–Fe pairs at 6.45 Å", "energy_meV_per_magnetic_atom": -36}, {"order": "spins opposed in half of the Co–Co pairs at 3.69 Å, half of the Fe–Fe pairs at 3.72 Å, 3/4 of the Co–Fe pairs at 3.72 Å and half of the Fe–Fe pairs at 6.45 Å", "energy_meV_per_magnetic_atom": -36}, {"order": "parallel spins", "energy_meV_per_magnetic_atom": 0}]}, "structure": {"cell": {"a": 7.374, "b": 7.425, "c": 10.572}, "sites": [["Fr", "4e", 0, 0.25, 0.6182], ["Co", "4c", 0.25, 0.25, 0.25], ["Fe", "4a", 0, 0, 0], ["F", "4e", 0, 0.25, 0.3218], ["F", "4e", 0, 0.25, 0.9356], ["F", "16j", 0.1864, 0.0542, 0.1209]], "relaxed_in": "r²SCAN+U (U = 2.3 eV on Co and 2.5 eV on Fe)", "starting_structure": "a guess, made by putting other elements into another crystal's structure, with its cell estimated from like compounds, by learned potentials and a fit to DFT's volumes"}, "ground_state": {"method": "r²SCAN+U", "program": "dft", "energy_above_hull_meV_per_atom": 0}, "notes_on_the_results": {"notes": ["By their coarse meshes of k-points, the list's energies can be several meV off.", "Spins are parallel out to 3.69 Å, and opposed in all of the Co–Fe pairs at 3.72 Å.", "This is the lowest state found from 12 collinear starts. The list's distances and energies, per Co or Fe atom, are from rougher runs with fewer k-points, on the structure relaxed from parallel spins. With the two compared states relaxed and with the full k-points, this state lies 37 meV per Co or Fe atom below parallel spins. The list leaves out further states, from −36 up.", "The electrons with a U may settle in several states, and this is the lowest that a search found in this cell."]}}